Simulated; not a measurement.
{"formula": "CaScInCl6", "space_group": "P-31c", "property": "spin–orbit splittings at the band edges", "method": {"name": "r²SCAN with spin–orbit coupling", "program": "dft", "known_error": "In our tests on 11 semiconductors with no atom heavier than tellurium, r²SCAN's split-off energies were typically 5% under the measured ones (in Carrier and Wei, arXiv:cond-mat/0403409), while its gaps are usually too narrow, and its spin splittings have had only one test against measurement (Sakano et al., arXiv:1205.3005)."}, "notes": ["The bands, and so the gap, were made self-consistent with spin–orbit coupling, with no atom moved.", "The crystal has an inversion, which with time reversal keeps every level twofold, so no band's spins are split.", "The remaining notes are on the crystal's structure and ground state.", "The gap of a halide in r²SCAN+rVV10 is typically 25 to 35% too narrow, by our tests."], "values": {"r²SCAN_gap_without_the_coupling_eV": 2.68, "r²SCAN_gap_with_the_coupling_eV": 2.67, "valence_top_at": "Γ", "conduction_bottom_at": "M", "valence_spin_splitting_meV": 0, "valence_spin_splitting_coefficient_α_eV_Å": 0, "conduction_spin_splitting_meV": 0, "conduction_spin_splitting_coefficient_α_eV_Å": 0}, "structure": {"cell": {"a": 6.859, "c": 12.925}, "sites": [["Ca", "2c", "1/3", "2/3", 0.25], ["Sc", "2d", "2/3", "1/3", 0.25], ["In", "2b", 0, 0, 0], ["Cl", "12i", 0.0247, 0.3863, 0.6371]], "relaxed_in": "r²SCAN+rVV10", "starting_structure": "a calculated one from the Alexandria database"}, "ground_state": {"method": "r²SCAN+rVV10", "program": "dft", "energy_above_hull_meV_per_atom": 21, "magnetic_order": "none"}, "notes_on_the_results": {"notes": ["Without the coupling, neither edge is a threefold level that lies clear of the other bands, so no split-off energy is given."]}, "run_times": {"this_property": ["r²SCAN single point, 2 runs (18 atoms): 19 s (32 k-points) and 22 s (75 k-points) on 4 vCPUs (Intel Xeon).", "r²SCAN single point with band energies (18 atoms, 32 k-points, bands at 25 k-points): 15 s on 16 vCPUs (Intel Xeon).", "r²SCAN single point with band energies (18 atoms, 32 k-points, bands at 9 k-points): 23 s on 4 vCPUs (Intel Xeon).", "r²SCAN+SOC single point with band energies (18 atoms, 32 k-points, with a search for the band edges over many further k-points): 21 s on 16 vCPUs (Intel Xeon).", "Together these used 14 vCPU-minutes."]}}